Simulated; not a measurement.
{"material": "amorphous Ga₂Sn₂O₇ on 4H-SiC", "family": "amorphous insulators on GaN and silicon carbide", "design": {"channel": "4H-SiC", "host": "Sn", "guest": "Ga", "share": 0.5, "nitrogen": 0}, "what": "one cell of amorphous Ga₂Sn₂O₇", "formula": "Ga22Sn22O77", "method": "Quenched from the melt with the learned potential PET-MAD, which also gave the vibrations, and relaxed with its cell in r²SCAN (our DFT code). The gap with vibrations is from one snapshot, so its difference from the gap at rest is noisy. A gap is at Γ. It passes over one filled level for every 20 anions, and up to as many empty ones that are spread over fewer than ten atoms. The optical permittivity is from r²SCAN in VASP.", "check_against_measurements": {"summary": "Barriers for holes were compared with 18 photoemission values from three groups, mostly of simple oxides on GaN. A change of insulator within one group's values was 0.63 eV off, against 1.03 eV for predicting no change, but among the metal oxides alone it was hardly better than predicting no change. Barriers for electrons failed the same check (1.6 eV off, no better than no change), and oxynitrides, the interface's own dipole and the other properties are unchecked.", "properties": {"barrier for holes": {"bar": "missed, with an error in a change of 0.63 eV, where 0.5 was allowed and predicting no change gives 1.03", "least_change_taken_as_resolved": "0.65 eV"}}, "failed": {"barrier for electrons": "an error in a change of 1.63 eV, against a bar of 0.50 and 1.60 for predicting no change"}}, "known_limit": "Against 12 measured cases on GaN and SiC, ten of this method's conduction edges were within about 0.8 eV, as often high as low. MgO's was about 3 eV too low, and that of an oxide of Al and Ti 1.5 eV too high. So a change in the barrier for electrons between insulators was no better than predicting none.", "caveats": ["By our own rule, a cell is partly crystallised if its cations' strongest Bragg peak is over half a perfect crystal's. Glassy ones have 0.15 to 0.4 of it, and some lie between.", "The hybrid's gaps of these glasses can miss those of real films by about 2 eV either way. Silica's is 9.9 eV against a measured 8.9 (Afanas'ev and Stesmans, 2000), and MgO's barriers on GaN are 2.3 eV for holes and 0.1 for electrons, against a measured 1.2 and 2.8 (Supardan and colleagues, 2019)."], "quench_ps": 14.7, "partly_crystallised": false, "density_g_cm3": 5.618, "optical_permittivity_zz": 3.79, "gap_ev": {"r2scan": 1.766, "hse06": 2.832, "dielectric_dependent_pbe0": 3.694, "dielectric_dependent_pbe0_with_vibrations": 3.599}, "cations": {"Ga": {"anions_around": 4.545, "median_bond_angstrom": 1.898}, "Sn": {"anions_around": 5.773, "median_bond_angstrom": 2.064}}, "largest_force_left_ev_angstrom": 0.035, "structure_from_learned_potential": {"lattice_angstrom": [[11.773, 0.0, 0.0], [0.0, 11.773, 0.0], [0.0, 0.0, 11.773]], "sites_fractional": [["O", 0.7511, 0.7087, 0.5408], ["Ga", 0.2027, 0.2709, 0.3402], ["O", 0.6145, 0.578, 0.666], ["O", 0.9784, 0.5878, 0.2114], ["Ga", 0.8006, 0.8454, 0.044], ["O", 0.5138, 0.3273, 0.2747], ["Ga", 0.3925, 0.4525, 0.8682], ["O", 0.2846, 0.9735, 0.1368], ["O", 0.8191, 0.6513, 0.8087], ["Ga", 0.2617, 0.8258, 0.1948], ["O", 0.538, 0.1635, 0.4661], ["O", 0.1326, 0.9905, 0.9692], ["O", 0.7611, 0.2533, 0.3683], ["O", 0.6833, 0.3146, 0.6278], ["O", 0.3897, 0.531, 0.3388], ["O", 0.4461, 0.0147, 0.3517], ["O", 0.0942, 0.5545, 0.8053], ["O", 0.3862, 0.0667, 0.9075], ["Sn", 0.894, 0.0333, 0.5622], ["Sn", 0.9841, 0.4518, 0.3264], ["O", 0.9654, 0.5139, 0.9706], ["O", 0.1766, 0.5068, 0.5721], ["O", 0.2763, 0.1339, 0.3481], ["O", 0.3681, 0.6143, 0.8898], ["O", 0.8893, 0.38, 0.1862], ["Ga", 0.3244, 0.8225, 0.5988], ["Sn", 0.0641, 0.921, 0.8128], ["O", 0.0463, 0.2938, 0.3191], ["Ga", 0.5705, 0.896, 0.1843], ["Ga", 0.5706, 0.426, 0.653], ["O", 0.0758, 0.103, 0.2017], ["Sn", 0.2826, 0.3559, 0.5947], ["O", 0.2459, 0.3826, 0.9113], ["Ga", 0.1497, 0.631, 0.482], ["Sn", 0.9789, 0.6691, 0.8819], ["O", 0.237, 0.5353, 0.1003], ["O", 0.2472, 0.9182, 0.7878], ["Sn", 0.6815, 0.5435, 0.8353], ["O", 0.0562, 0.7387, 0.4304], ["Sn", 0.077, 0.4046, 0.8975], ["O", 0.882, 0.8972, 0.18], ["O", 0.2477, 0.3633, 0.2221], ["O", 0.596, 0.6902, 0.396], ["Sn", 0.5691, 0.7324, 0.5742], ["O", 0.9185, 0.9198, 0.9637], ["Sn", 0.8536, 0.541, 0.0982], ["O", 0.4102, 0.7446, 0.4863], ["Ga", 0.2123, 0.5824, 0.7058], ["O", 0.904, 0.1967, 0.6201], ["Ga", 0.6809, 0.2269, 0.4977], ["Sn", 0.6885, 0.3648, 0.2674], ["O", 0.5919, 0.6721, 0.9053], ["O", 0.88, 0.5086, 0.4397], ["O", 0.3396, 0.9797, 0.5823], ["O", 0.4348, 0.7562, 0.693], ["Sn", 0.4396, 0.691, 0.3243], ["Ga", 0.5901, 0.0169, 0.4245], ["O", 0.1373, 0.2718, 0.5782], ["O", 0.1345, 0.5231, 0.3592], ["O", 0.9092, 0.9593, 0.4157], ["O", 0.8081, 0.9431, 0.6795], ["O", 0.455, 0.409, 0.5569], ["O", 0.8283, 0.7416, 0.3231], ["Ga", 0.2661, 0.3614, 0.0676], ["Sn", 0.8137, 0.279, 0.7444], ["O", 0.737, 0.5366, 0.2308], ["O", 0.9905, 0.3025, 0.7958], ["O", 0.2061, 0.1577, 0.7897], ["Sn", 0.382, 0.0874, 0.2114], ["O", 0.9734, 0.7862, 0.7344], ["O", 0.3801, 0.2174, 0.1063], ["Ga", 0.6072, 0.6485, 0.0633], ["Sn", 0.2895, 0.9248, 0.9621], ["Ga", 0.6483, 0.9674, 0.664], ["O", 0.32, 0.4657, 0.7252], ["O", 0.364, 0.1945, 0.6155], ["O", 0.4549, 0.8588, 0.9314], ["O", 0.6647, 0.7891, 0.1137], ["O", 0.0982, 0.8464, 0.1914], ["O", 0.5432, 0.4269, 0.8124], ["O", 0.3106, 0.3381, 0.4299], ["Ga", 0.4626, 0.4064, 0.3998], ["Sn", 0.9939, 0.7455, 0.2777], ["O", 0.7118, 0.9645, 0.9581], ["Ga", 0.5043, 0.3173, 0.1123], ["Sn", 0.9903, 0.2385, 0.1529], ["O", 0.6335, 0.4575, 0.4106], ["O", 0.6469, 0.8081, 0.7187], ["O", 0.4392, 0.8313, 0.2326], ["Sn", 0.3383, 0.0702, 0.7354], ["O", 0.523, 0.0229, 0.1051], ["O", 0.0543, 0.0133, 0.6257], ["O", 0.8759, 0.7039, 0.0304], ["O", 0.2667, 0.6992, 0.2867], ["O", 0.6648, 0.9534, 0.3001], ["O", 0.7217, 0.0754, 0.5327], ["O", 0.1008, 0.7791, 0.9064], ["O", 0.4223, 0.4163, 0.0241], ["Ga", 0.8468, 0.0653, 0.9172], ["Ga", 0.2526, 0.5227, 0.2561], ["Ga", 0.4667, 0.7326, 0.8393], ["Sn", 0.7434, 0.6011, 0.3978], ["O", 0.7506, 0.1601, 0.8403], ["O", 0.0953, 0.3189, 0.0473], ["O", 0.7058, 0.534, 0.0122], ["O", 0.6579, 0.31, 0.1101], ["O", 0.4743, 0.6284, 0.1379], ["O", 0.7961, 0.4285, 0.8069], ["O", 0.9064, 0.1234, 0.0569], ["Ga", 0.807, 0.9001, 0.3211], ["Ga", 0.3787, 0.1111, 0.4759], ["O", 0.2086, 0.7169, 0.6172], ["O", 0.5808, 0.9054, 0.5344], ["Ga", 0.3431, 0.6311, 0.0444], ["Sn", 0.0677, 0.1752, 0.6987], ["Sn", 0.8122, 0.7693, 0.6861], ["Sn", 0.0204, 0.9813, 0.0995], ["O", 0.2811, 0.7743, 0.0477], ["Sn", 0.5493, 0.0053, 0.9278], ["O", 0.5412, 0.0345, 0.7565], ["O", 0.9743, 0.0682, 0.8161]]}, "structure_after_r2scan": {"lattice_angstrom": [[11.693, -0.309, -0.086], [-0.309, 11.507, 0.388], [-0.086, 0.388, 11.834]], "sites_fractional": [["O", 0.7639, 0.698, 0.5422], ["Ga", 0.1351, 0.2215, 0.4493], ["O", 0.6192, 0.572, 0.6718], ["O", 0.9696, 0.5878, 0.21], ["Ga", 0.8116, 0.8345, 0.0364], ["O", 0.5207, 0.3491, 0.2588], ["Ga", 0.3837, 0.4608, 0.8743], ["O", 0.3053, 0.9816, 0.1552], ["O", 0.8259, 0.6549, 0.791], ["Ga", 0.2759, 0.8292, 0.2109], ["O", 0.5019, 0.2428, 0.468], ["O", 0.1647, 0.0023, 0.9743], ["O", 0.7756, 0.2558, 0.3912], ["O", 0.6562, 0.3108, 0.6504], ["O", 0.3906, 0.5115, 0.3458], ["O", 0.4367, 0.0644, 0.3534], ["O", 0.0839, 0.5521, 0.7905], ["O", 0.4119, 0.0881, 0.8864], ["Sn", 0.8525, 0.1028, 0.4861], ["Sn", 0.9738, 0.4426, 0.3271], ["O", 0.9666, 0.5089, 0.9708], ["O", 0.1969, 0.5378, 0.5538], ["O", 0.2388, 0.1141, 0.4046], ["O", 0.3604, 0.6189, 0.9099], ["O", 0.8883, 0.3674, 0.1871], ["Ga", 0.348, 0.8186, 0.5974], ["Sn", 0.0925, 0.9231, 0.8324], ["O", 0.0269, 0.2763, 0.3357], ["Ga", 0.5698, 0.8971, 0.1564], ["Ga", 0.5497, 0.4233, 0.6692], ["O", 0.1137, 0.0991, 0.2001], ["Sn", 0.2816, 0.3841, 0.5924], ["O", 0.2398, 0.3755, 0.9131], ["Ga", 0.1707, 0.6362, 0.4314], ["Sn", 0.9795, 0.6668, 0.8719], ["O", 0.25, 0.5053, 0.132], ["O", 0.28, 0.9052, 0.8197], ["Sn", 0.6807, 0.5501, 0.8387], ["O", 0.0505, 0.727, 0.4214], ["Sn", 0.0707, 0.4015, 0.8969], ["O", 0.8956, 0.8822, 0.1741], ["O", 0.2381, 0.297, 0.2238], ["O", 0.5972, 0.6586, 0.4083], ["Sn", 0.5808, 0.7205, 0.5781], ["O", 0.9503, 0.917, 0.9691], ["Sn", 0.8527, 0.5313, 0.0941], ["O", 0.4183, 0.7245, 0.4954], ["Ga", 0.2053, 0.6024, 0.6948], ["O", 0.8613, 0.211, 0.6271], ["Ga", 0.6567, 0.2617, 0.5035], ["Sn", 0.6952, 0.3485, 0.2614], ["O", 0.5908, 0.6724, 0.9063], ["O", 0.8873, 0.5005, 0.4466], ["O", 0.3654, 0.9834, 0.5878], ["O", 0.4554, 0.7569, 0.6992], ["Sn", 0.4451, 0.6784, 0.3313], ["Ga", 0.5705, 0.001, 0.3956], ["O", 0.1254, 0.2967, 0.5988], ["O", 0.1316, 0.5065, 0.3431], ["O", 0.8838, 0.0248, 0.3496], ["O", 0.8181, 0.9604, 0.5986], ["O", 0.4458, 0.4386, 0.5569], ["O", 0.8223, 0.7444, 0.3289], ["Ga", 0.2708, 0.35, 0.0712], ["Sn", 0.7913, 0.2809, 0.7592], ["O", 0.7442, 0.5227, 0.24], ["O", 0.9779, 0.2904, 0.8042], ["O", 0.1613, 0.0676, 0.7309], ["Sn", 0.2962, 0.1273, 0.2406], ["O", 0.9873, 0.8094, 0.7364], ["O", 0.3736, 0.2041, 0.102], ["Ga", 0.606, 0.6444, 0.0648], ["Sn", 0.3315, 0.9461, 0.9834], ["Ga", 0.6563, 0.9687, 0.6333], ["O", 0.31, 0.4828, 0.7293], ["O", 0.3457, 0.2071, 0.6305], ["O", 0.4803, 0.8687, 0.9355], ["O", 0.6721, 0.7841, 0.1152], ["O", 0.1118, 0.8426, 0.1953], ["O", 0.5304, 0.4277, 0.8232], ["O", 0.2662, 0.3352, 0.4328], ["Ga", 0.4832, 0.3957, 0.406], ["Sn", 0.9844, 0.746, 0.2707], ["O", 0.7396, 0.9417, 0.9383], ["Ga", 0.5068, 0.2998, 0.1077], ["Sn", 0.0032, 0.2285, 0.1696], ["O", 0.6474, 0.4266, 0.4283], ["O", 0.6734, 0.8151, 0.7039], ["O", 0.4528, 0.8365, 0.2506], ["Sn", 0.3359, 0.0601, 0.7343], ["O", 0.5504, 0.0276, 0.0661], ["O", 0.0219, 0.116, 0.5239], ["O", 0.8723, 0.6945, 0.0159], ["O", 0.2717, 0.7078, 0.3204], ["O", 0.6569, 0.955, 0.2792], ["O", 0.669, 0.0936, 0.5034], ["O", 0.1085, 0.766, 0.918], ["O", 0.4265, 0.4135, 0.0265], ["Ga", 0.8631, 0.0571, 0.9215], ["Ga", 0.2577, 0.4391, 0.2888], ["Ga", 0.4596, 0.7419, 0.8506], ["Sn", 0.7505, 0.5905, 0.4069], ["O", 0.7432, 0.1552, 0.8734], ["O", 0.0906, 0.3187, 0.0518], ["O", 0.6972, 0.5245, 0.0199], ["O", 0.6613, 0.2784, 0.1155], ["O", 0.4779, 0.6305, 0.1511], ["O", 0.7863, 0.4244, 0.8304], ["O", 0.9297, 0.1126, 0.0651], ["Ga", 0.8002, 0.904, 0.299], ["Ga", 0.379, 0.1295, 0.4893], ["O", 0.2114, 0.7517, 0.6384], ["O", 0.5808, 0.8913, 0.5139], ["Ga", 0.3392, 0.6244, 0.0658], ["Sn", 0.0295, 0.1726, 0.6869], ["Sn", 0.8352, 0.7906, 0.6637], ["Sn", 0.0467, 0.9773, 0.0987], ["O", 0.3003, 0.7797, 0.0682], ["Sn", 0.5889, 0.0228, 0.9029], ["O", 0.5712, 0.0374, 0.7357], ["O", 0.9591, 0.05, 0.7976]]}, "run_times": ["r²SCAN and HSE06 on the channel's crystal in our DFT code (8 atoms): 8 s on 16 vCPUs (Intel Xeon).", "melt, quench and vibrations of the glass with PET-MAD, 6 runs (121 atoms): 1,995 to 3,324 s each on 4 vCPUs (AMD EPYC).", "r²SCAN relaxation of the glass in our DFT code, 6 runs (121 atoms): 168 to 764 s each on 16 vCPUs (AMD EPYC, Intel Xeon).", "levels of the glass in our DFT code, once with HSE06 and twice with dielectric-dependent PBE0, 6 runs (121 atoms): 390 to 684 s each on 16 vCPUs (AMD EPYC, Intel Xeon).", "melt and quench of the insulator on the channel with PET-MAD, 10 runs (290 atoms): 951 to 1,818 s each on 16 vCPUs (AMD EPYC, Intel Xeon).", "r²SCAN relaxation of the stack in our DFT code, 10 runs (386 atoms): 301 to 1,641 s each on 16 vCPUs (AMD EPYC, Intel Xeon)."]}